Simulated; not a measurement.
{"formula": "LaAlMoO6", "space_group": "P312", "property": "relaxed structure and formation energy", "method": {"name": "r²SCAN", "program": "dft", "known_error": "On oxides and halides in our tests, it missed measured formation enthalpies by 0.07 eV per atom and volumes by 1% on average. Its competing phases and elements may have used any of our builds. Put on one zero, their energies agreed within 0.13 meV per atom in nine of ten, but about one magnetic run in fifty ended in another state."}, "notes": ["A learned potential took the relaxation's first steps, and DFT finished it. No distortion of lower symmetry was looked for, except any that an order of spins or orbitals brings, so the crystal may be unstable against one.", "The hull is built from a list of measured and predicted phases of these elements, in the same method. Most of those were relaxed by a learned potential and then loosely by DFT, which in a few left the potential's cell as it was.", "In our tests the cohesive energies of 22 transition metals missed by 0.4 eV per atom on average, and a compound carries its elements' errors in proportion.", "The formation energy is relative to double hcp La, fcc Al, bcc Mo and O₂ molecules.", "Our list of phases has no other structure of this formula, so none was compared.", "The gap in r²SCAN is typically 20 to 30% too narrow, by our tests."], "values": {"formation_energy_eV_per_atom": -2.941, "energy_above_hull_meV_per_atom": 69, "cohesive_energy_eV_per_atom": 6.3, "band_gap_eV": 2.65, "gap_is_direct": true, "least_direct_gap_eV": 2.65, "density_g_per_cm3": 5.19, "volume_Å3_per_atom": 12.73, "magnetic_order": "none", "dimensions_of_bonding": 3, "is_polar": false, "nearest_neighbours_Å": {"Al–O": 1.9, "Mo–O": 1.91, "La–O": 2.45}, "neighbours": {"La": "6 O at 2.45 Å [LaO₆ octahedron, angles 86 to 95°]", "Al": "6 O at 1.90 Å [AlO₆ octahedron, angles 80 to 98°]", "Mo": "6 O at 1.91 Å [MoO₆ octahedron, angles 80 to 98°]", "O": "1 Al at 1.90 Å, 1 Mo at 1.91 Å (Al–O–Mo 100°) and 1 La at 2.45 Å"}, "shortest_distances_of_other_pairs_Å": {"Al–Mo": 2.92, "La–Al": 3.9, "La–Mo": 3.9}, "lowest_mixture_of_other_formulas": [{"formula": "La6Mo8O33", "space_group": "P2_1", "share_of_atoms": 0.653, "formation_energy_eV_per_atom": -2.785}, {"formula": "Al2O3", "space_group": "R-3c", "share_of_atoms": 0.208, "formation_energy_eV_per_atom": -3.308, "structure_is_from": "the Materials Project"}, {"formula": "LaAlO3", "space_group": "R-3c", "share_of_atoms": 0.139, "formation_energy_eV_per_atom": -3.617, "structure_is_from": "the Materials Project"}], "energy_above_that_mixture_meV_per_atom": 69}, "structure": {"cell": {"a": 5.056, "c": 5.174}, "sites": [["La", "1a", 0, 0, 0], ["Al", "1d", "1/3", "2/3", 0.5], ["Mo", "1f", "2/3", "1/3", 0.5], ["O", "6l", 0.0021, 0.3816, 0.7061]], "relaxed_in": "r²SCAN", "before_relaxation": {"source": "a calculated one from the Alexandria database", "space_group": "P312", "cell": {"a": 5.117, "c": 5.201}, "sites": [["La", "1a", 0, 0, 0], ["Al", "1d", "1/3", "2/3", 0.5], ["Mo", "1f", "2/3", "1/3", 0.5], ["O", "6l", 0.0035, 0.3786, 0.7072]]}}, "notes_on_the_results": {"notes": ["Through its 6 O, La shares corners with 6 Al and 6 Mo. Through its 6 O, Al shares edges with 3 Mo, and corners with 6 La. Through its 6 O, Mo shares edges with 3 Al, and corners with 6 La.", "No moments survive from a start with parallel spins.", "The band gap is direct, at Γ."]}, "run_times": {"relaxation_and_ground_state": ["The learned potential PET-MAD, first guess at the structure, which DFT may not use (9 atoms): 12 s on 4 vCPUs (AMD EPYC).", "r²SCAN single point, 2 runs (9 atoms): 10 s (96 k-points, spin-polarised) and 11 s (448 k-points) on 4 vCPUs (AMD EPYC).", "r²SCAN relaxation (9 atoms, 96 k-points, 4 steps): 10 s on 4 vCPUs (AMD EPYC).", "r²SCAN single point with band energies, 2 runs (9 atoms, 96 k-points): 7 s (bands at 3 k-points) and 10 s (bands at 65 k-points) on 4 vCPUs (AMD EPYC).", "Together these used 4.0 vCPU-minutes."]}}